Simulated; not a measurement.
{"formula": "LiSrN", "space_group": "P4_2/mmc", "property": "surface energy and band edges", "of": {"face": "(1 0 1)", "terminations": ["Li, with Sr at 0.85 Å beneath it as cut", "Sr, with LiN2 at 0.86 Å beneath it as cut"]}, "method": {"name": "r²SCAN on a slab", "program": "dft"}, "notes": ["The cut breaks 6.3 Sr–N (2.63 Å) and 3.2 Li–N (1.96 Å) bonds per nm², for the two new faces together.", "The slab's two sides differ, so its energy and stress are their means, and any pair of numbers is in the order of the terminations.", "The slab is bare and stoichiometric. A learned potential (PET-OMat) chose its cut."], "caution": "Some of these results are doubtful; see the notes after them.", "structure": {"cell": {"a": 3.911, "c": 7.059}, "sites": [["Li", "2a", 0, 0, 0], ["Sr", "2f", 0.5, 0.5, 0.25], ["N", "2c", 0, 0.5, 0]], "relaxed_in": "r²SCAN", "starting_structure": "a calculated one from the Materials Project", "slab": {"atoms": 42, "thickness_A": 23.9, "surface_cell": {"a": 3.91, "b": 8.07, "gamma": 90.0}}}, "values": {"mean_surface_energy_J_per_m2": null, "ionisation_energy_eV": null, "electron_affinity_eV": null}, "ground_state": {"method": "r²SCAN", "program": "dft", "energy_above_hull_meV_per_atom": 0, "magnetic_order": "none"}, "notes_on_the_results": {"notes": ["Those differ slightly, which adds to the error of any difference between the runs, and can by itself fail a check.", "As cut, the slab has an electric field inside, from a polar cut or from charge that passes between its sides, and it wasn't relaxed. Another termination of this face needn't have one. Such a field tilts a slab's levels, and makes its energy depend on its thickness. So its figures are unreliable, and none is given as a value.", "The remaining notes are on the crystal's structure and ground state.", "At its size, the gap in r²SCAN is typically 20 to 40% too narrow, by our tests, and can be under half the real one."], "on_the_method": {"known_error": "None applies, since it gives no value."}}, "run_times": {"this_property": ["The learned potential PET-OMat, first guess at the structure, which DFT may not use (6 atoms): 6 s on 4 vCPUs (AMD EPYC).", "The learned potential PET-OMat, screening and relaxations of candidate slabs, 3 runs (at most 128 atoms): from 54 s (1 face) to 9.3 min (12 faces) on 16 vCPUs (AMD EPYC), summing to 12 min.", "r²SCAN single point, 14 runs: from 16 s (12 atoms, 980 k-points) to 76 s (42 atoms, 98 k-points, cell with vacuum) on 16 vCPUs (AMD EPYC), summing to 8.8 min.", "r²SCAN single point, 7 runs: from 8 s (6 atoms, 288 k-points) to 33 s (6 atoms, 1,862 k-points) on 4 vCPUs (AMD EPYC), summing to 2.1 min.", "r²SCAN relaxation in a fixed cell, 9 runs (cell with vacuum): from 18 s (24 atoms, 18 k-points, 5 steps) to 91 s (72 atoms, 12 k-points, 7 steps) on 16 vCPUs (AMD EPYC), summing to 7.0 min.", "r²SCAN single point with band energies, 3 runs (16 k-points, bands at 21 k-points, cell with vacuum): from 58 s (72 atoms) to 1.9 min (84 atoms) on 16 vCPUs (AMD EPYC), summing to 4.5 min.", "r²SCAN single point with band energies, 2 runs (6 atoms, bands at 1 k-point): 6 s (128 k-points) and 6 s (216 k-points) on 4 vCPUs (AMD EPYC).", "HSE06 single point (6 atoms, 128 k-points): 6 s on 16 vCPUs (AMD EPYC).", "HSE06 single point, 3 runs (cell with vacuum): from 94 s (60 atoms, 5 k-points) to 2.3 min (48 atoms, 10 k-points) on 16 vCPUs (AMD EPYC), summing to 5.8 min.", "r²SCAN single point, 2 runs (98 k-points, cell with vacuum): 46 s (24 atoms) and 76 s (36 atoms) on 16 vCPUs (AMD EPYC).", "HSE06 single point (24 atoms, 18 k-points, cell with vacuum): 6.1 min on 16 vCPUs (AMD EPYC).", "Together these used 13 vCPU-hours.", "These runs were for 6 cuts of its faces together."]}}